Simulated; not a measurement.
{"formula": "Ba6Te3SeS2", "space_group": "C2/m", "property": "point defect", "of": {"defect": "S on Te's site", "site": ["Te", "4g", 0, 0.3351, 0]}, "method": {"name": "HSE06 supercell at one k-point, with the atoms held where r²SCAN+rVV10 left them after a search in PBEsol, and corrected for its size", "program": "VASP 6.6.1, with our DFT code for the band gap and the permittivities, and pydefect 0.10.1 for the correction"}, "notes": ["Charges from +2 to −2 were calculated, in a supercell of 48 atoms whose images lie 12.6 Å apart. There, at one mean-value k-point, away from Γ, VASP relaxed 18 defect structures with PBEsol, and then, with r²SCAN+rVV10, the best at each charge that the defect held. A relaxation stops, often at its first step in the second functional, once it is predicted to gain under 4 meV more in the first or 8 meV in the second, and that gain is counted. One that runs out of steps may have up to 50 meV left. The size correction (after Kumagai and Oba) uses a static permittivity of 12.1 to 12.3 by axis. Of two sites it is on the one that is lowest at a charge of 0, by 0.00 eV in PBEsol. Its other charges were started only there, and on another site its levels may differ.", "An electron that might trap itself beside it wasn't sought. Only the nearest neighbours are listed, so longer bonds may be left out.", "The remaining notes are on the crystal's structure and ground state.", "The gap in r²SCAN+rVV10 is typically 20 to 30% too narrow, by our tests.", "With spin–orbit coupling a gap in r²SCAN+rVV10 is usually too narrow, so it needn't be nearer the real one than the gap without."], "values": {"host_band_gap_eV": 2.35, "stable_charges": [0], "transition_levels": []}, "structure": {"cell": {"a": 8.233, "b": 14.259, "c": 8.277, "beta": 109.37}, "sites": [["Ba", "4i", 0.2376, 0, 0.729], ["Ba", "8j", 0.246, 0.3306, 0.73], ["Te", "2a", 0, 0, 0], ["Te", "4g", 0, 0.3351, 0], ["Se", "2d", 0, 0.5, 0.5], ["S", "4h", 0, 0.167, 0.5]], "relaxed_in": "r²SCAN+rVV10", "starting_structure": "a calculated one from the Alexandria database"}, "ground_state": {"method": "r²SCAN+rVV10", "program": "our DFT code", "energy_above_hull_meV_per_atom": 26, "magnetic_order": "none"}, "notes_on_the_results": {"notes": ["VASP then ran HSE06 on one of the defect's structures and on the perfect cell, with the atoms held. Those are the states that were stable in r²SCAN or might become so, and the hybrid hasn't tested any other charge. The valence-band top is the perfect cell's highest level, moved by r²SCAN's step from its k-point to the true top, and the gap of 2.3 eV is HSE06's by our DFT code. These values leave out spin–orbit coupling, which narrows the ground state's gap by 0.23 eV.", "The defect is neutral at every Fermi level, with no level found in the gap. No positive state was found to be stable in the gap. No negative state was found to be stable in the gap.", "Counting from the valence-band top, the study from r²SCAN+rVV10's energies, in the same gap, has no level in the gap.", "At a charge of 0, it has 6 Ba at 3.27 to 3.33 Å, where Te had 6 Ba at 3.44 to 3.48 Å."], "on_the_method": {"known_error": "This sort of defect wasn't checked systematically, but donors' levels deeper than 0.1 eV were 0.3 eV from measured ones on average, and anion vacancies' 0.5 eV."}}, "run_times": {"this_property": ["Our DFT code, r²SCAN single point, 2 runs (12 atoms): 15 s (3×3×3 k-mesh) and 36 s (100 k-points) on 4 vCPUs (AMD EPYC).", "Our DFT code, r²SCAN single point with band energies, 3 runs (12 atoms, 3×3×3 k-mesh): from 11 s (bands at 47 k-points) to 21 s (bands at 75 k-points) on 16 vCPUs (AMD EPYC), summing to 43 s.", "Our DFT code, HSE06 single point with band energies (12 atoms, 3×3×3 k-mesh, bands at 3 k-points): 3.8 min on 16 vCPUs (Intel Xeon).", "Our DFT code, r²SCAN single point with band energies (12 atoms, 36 k-points, bands at 4 k-points): 29 s on 4 vCPUs (Intel Xeon).", "Our DFT code, r²SCAN DFPT Γ-point phonons, permittivity and Born charges with their ground state (12 atoms, 32 k-points, further k-points of its own for the field's response): 98 s on 16 vCPUs (Intel Xeon).", "pydefect, finite-size charge corrections, 19 runs: 2 to 3 s each on 4 vCPUs, summing to 47 s.", "Its runs, timed or not, include those on the perfect crystal, and the semilocal search for the defect's structures."]}}